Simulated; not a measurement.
{"defect": "N in place of O", "place": "5.3 Å into the amorphous Al₂O₃ from interface 1, amorphous In₃GaZn₂O₈ under amorphous Al₂O₃", "stack": "amorphous Al₂O₃ on amorphous In₃GaZn₂O₈", "series": ["N on the O site in a stack of amorphous Al₂O₃ on amorphous In₃GaZn₂O₈, by its depth at interface 1, amorphous In₃GaZn₂O₈ under amorphous Al₂O₃"], "model": "The clean cell has 270 atoms and is 11.0 × 11.0 Å in the plane. It repeats 15 Å of amorphous In₃GaZn₂O₈ and 12 Å of amorphous Al₂O₃, with no vacuum. The periodic stack has 15 Å of amorphous In₃GaZn₂O₈ and 12 Å of amorphous Al₂O₃, with two abrupt interfaces and no hydrogen. Both glasses were melted and quenched together, with walls to keep their cations from mixing, on the learned potential NEP89, and then annealed on the learned potential PET-MAD, while a restraint kept the layers from polarising along the normal. This one was chosen from 8 that r²SCAN relaxed, by their energies, gaps, built-in fields and odd coordinations. It was quenched as InGaZnO₄, and In then replaced half of the Ga, evenly in depth and on the sites with more neighbours. r²SCAN aged it by keeping whichever of 882 local disturbances lowered it, and relaxed its atoms and its period at a fixed area. The glass rearranged on that replacement, with atoms moving by up to 2.1 Å, so a site may have other neighbours than in the InGaZnO₄ stack. It is one model of many possible local structures.", "method": "Plane-wave PAW DFT in our DFT code, with waves that fade out about a cutoff of 510 eV and end at 561, the one k-point (¼, ¼, ¼) and 0.01 eV of Gaussian smearing. The meta-GGA r²SCAN and the screened hybrid HSE06 each relaxed all the atoms, at a fixed lattice. The learned potential PET-MAD, which knows no charge, relaxed 48 starts near this site and proposed 12 forms. Rough neutral single points, and then the relaxed states' orbitals, suggested which charges could be stable with the Fermi level between about -0.2 and 3.9 eV on HSE06's scale below. No charge past ±4 was tried, nor past ±2 in a cell that differs from the clean one only by an O atom or an added H. This case is an exception, as its search went on to +5. r²SCAN relaxed the likeliest forms, and some that were built by rule, with the charge +5, +4, +3, +2, +1, 0 or −1. In each charge that it held, it also relaxed any new form among the lowest two that another learned potential found from those forms and 32 or more distortions. That search had two rounds, whose starts and forms are counted together, repeats included. The second had more and other distortions, and handed up to twice as many forms to r²SCAN. There were also starts with the guest bonded to nearby O atoms, as nitrite, sulfite or selenite, and with any H of its own as a proton beside it. In the end, in the model of the images, one Gaussian and its dipole were replaced, unless that gave a lower energy, by three Gaussian charges of either sign, at the defect's centre and 4 Å above and below it, which add up to its own and are fitted to the far atoms' potential. The forms were then ranked again. HSE06 relaxed the lowest of them and further starts, with the charge +5, +4, +3, +2, +1, 0 or −1. Each charge's lowest state was then solved again, in every functional, with a free spin and a search for lower electronic states. A charge counts only if it stays at the defect. Its periodic images are removed by this study's own solution of Komsa and Pasquarello's model, with a Gaussian charge and a fitted dipole between layers of calculated permittivity, lined up at the far atoms. As a check, HSE06 relaxed each state again in a cell of twice the area, without that search. A layer's band edges are calculated apart, in the same functional on a k-mesh, and lined up by the potential at its inner atoms. They are the bulk material's, and lack a thin layer's confinement, though a monolayer's are those of the lone sheet. A crystal's have r²SCAN's shift from spin–orbit coupling, which nothing else has, and a glass's lie in the tails of its bands. No energy has vibrations or temperature.", "known_errors": "Against 10 measured levels of dangling bonds at Si and SiC under SiO₂, HSE06 was 0.58 eV off on average (28% of the gap). That failed our check, as it did no better between like cases than predicting no change. On Si its +1/0 levels were on average 0.31 eV too low (28%), and its 0/−1 levels 0.13 eV too high (12%). On SiC those of a C adatom over a second-layer C, which may not be the measured centre, were 2.01 eV too high (62%). Against 46 measured levels of main-group defects in bulk crystals, placed in the middle of such stacks' channels, HSE06 gave a value for 43, and was 0.13 eV off on average (7% of the gap). That missed our marks, but beat predicting no change between like cases. Against 24 measured levels of transition metals placed likewise, HSE06 was 0.18 eV off on average (13% of the gap). That passed our check. Against 9 measured levels in insulators, which are less surely assigned, HSE06 gave a value for 7, and was 0.54 eV off on average (8% of the insulator's calculated gap), mostly too low. That missed our marks, but beat predicting no change between like cases. Against 36 measured valence offsets at insulators, HSE06 was 0.73 eV off on average (36% of their size), mostly too low. That missed our marks, but beat predicting no change between like cases. HSE06's isotropic hyperfine couplings were a median of 22% from 9 measured ones. That missed our marks, but beat predicting no change between like cases. A 4×4 k-mesh moved r²SCAN's formation energies of seven defects by up to 0.03 eV (about 1%) in a stack on Si that is 12 Å wide, and a Si vacancy's by 0.18 eV (about 5%) in one of 11 Å. The search for forms had one round unless the method says two, and it can miss a lower one, above all in a glass. After one round, a harder search put some charge over 0.1 eV lower in r²SCAN in 18 of 70 random defects, by 0.55 eV on average (19% of those formation energies) and up to 1.3. After two, a third round did so in 8 of 50 others, by 0.47 eV on average (23% of those formation energies) and up to 1.0. A state with fewer than two unpaired electrons had our DFT code's light search for lower electronic states, and its standard one lowered none of 180 such states. In 139 defects, VASP's r²SCAN levels on the same structures differed by 0.02 eV on average (0.8% of the first layer's HSE06 gap).", "notes": ["In HSE06's charge +5 and +4 every held start rebonded, so that the defect left the site at which it was made, or spread into the glass. A level to a charge that stayed includes that rearrangement, which needn't be undone when the carrier returns.", "In HSE06 these atoms have left their sites in the clean stack, by up to 2.3 Å: in charge +3, O219. The energies and levels of such a charge include that rearrangement.", "A cell of twice the area moves HSE06's energy of charge +5 by -0.19 eV, +4 by -0.28 eV and +3 by -0.20 eV, so the values aren't converged to better than that.", "In a cell of twice the area, charge +5, +4 and +3 relaxed to other bonds, which is part of its change there.", "The defect may have further levels in its own layer's wider gap, since a charge whose orbital lies in the bands of amorphous In₃GaZn₂O₈ can't be kept on it here.", "A level within about 1 eV of an edge of amorphous Al₂O₃ may be that of a carrier which the glass traps by itself, beside the defect."], "conventions": "Edges, levels and orbitals count from each functional's own valence edge of amorphous In₃GaZn₂O₈, where that layer comes nearest to the defect. A formation energy has the Fermi level there, and exchanges atoms with N₂ molecules and O₂ molecules. Atoms keep their numbers in the clean stack. The near atoms' places count from the defect's centre, with z across the layers. Each is at its periodic image nearest that, so a bond may cross the cell's edge. An IAO charge is an atom's charge in our DFT code's intrinsic atomic orbitals. A distortion includes any shift of whole layers against each other, which so small a cell can exaggerate.", "the_site_in_the_clean_stack_in_HSE06": {"atoms": [{"atom": "O79", "bonds_angstrom": ["Al 1.794", "Al 1.961", "Al 1.997", "Al 2.085"], "bond_angles_degrees": [89.5, 91.0, 93.8, 100.6, 128.3, 131.0], "iao_charge": -0.87}]}, "band_edges_eV": {"HSE06": {"amorphous In₃GaZn₂O₈": {"valence": 0.0, "conduction": 2.26}, "amorphous Al₂O₃": {"valence": -0.09, "conduction": 5.35}}, "HISS": {"amorphous In₃GaZn₂O₈": {"valence": 0.0, "conduction": 3.19}, "amorphous Al₂O₃": {"valence": -0.18, "conduction": 6.32}}, "TASK": {"amorphous In₃GaZn₂O₈": {"valence": 0.0, "conduction": 2.07}, "amorphous Al₂O₃": {"valence": -0.22, "conduction": 5.9}}, "r²SCAN": {"amorphous In₃GaZn₂O₈": {"valence": 0.0, "conduction": 1.18}, "amorphous Al₂O₃": {"valence": -0.12, "conduction": 4.26}}}, "lowest held charges as the Fermi level rises through the gap of amorphous In₃GaZn₂O₈": {"HSE06": ["+5", "+3", "+1", "0", "−1"], "HISS": ["+5", "+3", "+1", "0", "−1"], "TASK": ["+5", "+4", "+3", "+1", "0", "−1"], "r²SCAN": ["+3", "+1", "0"]}, "charge_transition_levels": [{"charges": "+5/+4", "eV": {"HSE06": 1.1, "HISS": 1.49, "TASK": 0.03}, "against amorphous In₃GaZn₂O₈": {"in the gap": ["HSE06", "HISS", "TASK"]}, "in_HSE06": {"both_charges_can_be_the_lowest": false, "mass_weighted_distortion_angstrom_root_u": 9.4, "note": "The two charges differ in their bonds, so the distortion and any relaxation energy include that rebonding, which may have a barrier.", "from the edges of amorphous In₃GaZn₂O₈, eV": {"over_valence": 1.1, "under_conduction": 1.16}, "from the edges of amorphous Al₂O₃, eV": {"over_valence": 1.19, "under_conduction": 4.24}, "eV in a cell of twice the area": 1.01}}, {"charges": "+5/+3", "eV": {"HSE06": 0.93, "HISS": 1.39, "TASK": 0.04}, "against amorphous In₃GaZn₂O₈": {"in the gap": ["HSE06", "HISS", "TASK"]}, "in_HSE06": {"both_charges_can_be_the_lowest": true, "mass_weighted_distortion_angstrom_root_u": 11.4, "note": "The two charges differ in their bonds, so the distortion and any relaxation energy include that rebonding, which may have a barrier.", "from the edges of amorphous In₃GaZn₂O₈, eV": {"over_valence": 0.93, "under_conduction": 1.33}, "from the edges of amorphous Al₂O₃, eV": {"over_valence": 1.02, "under_conduction": 4.42}, "eV in a cell of twice the area": 0.92}}, {"charges": "+4/+3", "eV": {"HSE06": 0.76, "HISS": 1.29, "TASK": 0.04, "r²SCAN": -0.11}, "against amorphous In₃GaZn₂O₈": {"in the gap": ["HSE06", "HISS", "TASK"], "under the valence edge": ["r²SCAN"]}, "in_HSE06": {"both_charges_can_be_the_lowest": false, "mass_weighted_distortion_angstrom_root_u": 4.7, "note": "The two charges differ in their bonds, so the distortion and any relaxation energy include that rebonding, which may have a barrier.", "from the edges of amorphous In₃GaZn₂O₈, eV": {"over_valence": 0.76, "under_conduction": 1.5}, "from the edges of amorphous Al₂O₃, eV": {"over_valence": 0.85, "under_conduction": 4.59}, "at the fixed atoms of charge +3": {"vertical_level_eV": -0.71}, "eV in a cell of twice the area": 0.83}}, {"charges": "+3/+1", "eV": {"HSE06": 1.23, "HISS": 1.76, "TASK": 0.07, "r²SCAN": 0.27}, "against amorphous In₃GaZn₂O₈": {"in the gap": ["HSE06", "HISS", "TASK", "r²SCAN"]}, "in_HSE06": {"both_charges_can_be_the_lowest": true, "mass_weighted_distortion_angstrom_root_u": 20.0, "note": "The two charges differ in their bonds, so the distortion and any relaxation energy include that rebonding, which may have a barrier.", "from the edges of amorphous In₃GaZn₂O₈, eV": {"over_valence": 1.23, "under_conduction": 1.03}, "from the edges of amorphous Al₂O₃, eV": {"over_valence": 1.33, "under_conduction": 4.11}, "eV in a cell of twice the area": 1.32}}, {"charges": "+1/0", "eV": {"HSE06": 1.44, "HISS": 1.87, "TASK": 0.18, "r²SCAN": 0.4}, "against amorphous In₃GaZn₂O₈": {"in the gap": ["HSE06", "HISS", "TASK", "r²SCAN"]}, "in_HSE06": {"both_charges_can_be_the_lowest": true, "mass_weighted_distortion_angstrom_root_u": 10.4, "note": "The two charges differ in their bonds, so the distortion and any relaxation energy include that rebonding, which may have a barrier.", "from the edges of amorphous In₃GaZn₂O₈, eV": {"over_valence": 1.44, "under_conduction": 0.82}, "from the edges of amorphous Al₂O₃, eV": {"over_valence": 1.53, "under_conduction": 3.91}, "eV in a cell of twice the area": 1.47}}, {"charges": "0/−1", "eV": {"HSE06": 2.06, "HISS": 2.65, "TASK": 1.25, "r²SCAN": 1.26}, "against amorphous In₃GaZn₂O₈": {"in the gap": ["HSE06", "HISS", "TASK"], "over the conduction edge": ["r²SCAN"]}, "in_HSE06": {"both_charges_can_be_the_lowest": true, "note": "The two charges differ in their bonds, so the distortion and any relaxation energy include that rebonding, which may have a barrier.", "from the edges of amorphous In₃GaZn₂O₈, eV": {"over_valence": 2.06, "under_conduction": 0.21}, "from the edges of amorphous Al₂O₃, eV": {"over_valence": 2.15, "under_conduction": 3.29}, "at the fixed atoms of charge −1": {"vertical_level_eV": 0.4, "relaxation_energy_eV": 1.66}, "eV in a cell of twice the area": 2.05}}], "U = E(q+1) + E(q−1) − 2E(q), in eV, by q": {"0": {"HSE06": 0.62, "HISS": 0.77, "TASK": 1.07, "r²SCAN": 0.86}}, "charge_states": [{"charge": "+5", "formation_energy_eV": {"HSE06": -0.59, "HISS": -2.89}, "in_HSE06": {"net_spin_moment_mu_B": 0, "atoms": [{"atom": "N271", "bonds_angstrom": {"O228": 1.399, "O205": 1.403, "O71": 1.423}, "bond_angles_degrees": [98.4, 103.2, 106.8], "iao_charge": 0.33}, {"atom": "In40", "bonds_angstrom": {"O78": 2.067, "O130": 2.09, "O90": 2.114, "O103": 2.12, "O246": 2.164}, "iao_charge": 1.26, "iao_charge_in_the_clean_stack": 1.28}, {"atom": "O105", "bonds_angstrom": {"Al149": 1.736, "Al169": 1.755, "Al153": 2.009}, "bond_angles_degrees": [92.7, 123.1, 124.0], "iao_charge": -0.92, "iao_charge_in_the_clean_stack": -0.91}, {"atom": "Zn44", "bonds_angstrom": {"O193": 1.9, "O138": 1.941, "O74": 2.119, "O104": 2.144}, "bond_angles_degrees": [87.0, 89.6, 93.6, 102.6, 103.1, 159.8], "iao_charge": 1.52, "iao_charge_in_the_clean_stack": 1.52}, {"atom": "O264", "bonds_angstrom": {"Al178": 1.723, "In14": 2.062}, "bond_angles_degrees": [110.1], "iao_charge": -0.93, "iao_charge_in_the_clean_stack": -1.0}, {"atom": "Zn46", "bonds_angstrom": {"O65": 1.97, "O114": 2.021, "O77": 2.174, "O92": 2.196}, "bond_angles_degrees": [82.9, 91.4, 104.0, 105.5, 125.6, 136.5], "iao_charge": 1.54, "iao_charge_in_the_clean_stack": 1.54}, {"atom": "O136", "bonds_angstrom": {"Al185": 1.739, "Al143": 1.818, "Zn55": 1.953}, "bond_angles_degrees": [115.2, 118.7, 120.1], "iao_charge": -1.01, "iao_charge_in_the_clean_stack": -1.05}, {"atom": "O71", "bonds_angstrom": {"N271": 1.423, "Al156": 2.009, "Al154": 2.101, "Al161": 2.147}, "bond_angles_degrees": [89.9, 90.3, 93.9, 116.9, 122.0, 132.8], "iao_charge": -0.49, "iao_charge_in_the_clean_stack": -0.89}], "new_bonds_angstrom": {"Zn44–O104": 2.14, "Zn46–O77": 2.17, "O71–Al154": 2.1, "O71–Al156": 2.01, "O71–N271": 1.42, "O73–Al151": 1.89, "O84–Al182": 1.82, "O105–Al153": 2.01, "O134–Al171": 1.79, "O139–Al141": 1.95, "Al161–O219": 1.93, "O205–N271": 1.4, "O228–N271": 1.4}, "broken_bonds_angstrom": {"In40–O105": 3.31, "Zn44–O264": 2.4, "Zn46–O136": 2.86, "O71–Al145": 3.82, "O71–Al159": 3.56, "O124–Al155": 2.37, "O134–Al179": 2.92, "Al141–O219": 4.23, "Al150–O219": 4.1, "Al151–O233": 2.68, "Al171–O205": 3.49, "Al171–O228": 3.09, "Al176–O228": 3.22, "Al182–O210": 3.07, "Al187–O249": 2.97}, "largest_move_of_a_host_atom_angstrom": {"within 5 Å": 2.36, "beyond": 1.0}, "included_correction_for_periodic_images_eV": 2.59, "near_atoms_angstrom": {"O71": [0.07, -0.36, 0.13], "N271": [0.57, -1.68, -0.06], "Al154": [-0.31, -0.2, -1.94], "Al156": [1.94, 0.36, -0.03], "Al161": [-1.47, -0.09, 1.59], "Al174": [-0.33, 2.21, -0.33], "O217": [-1.43, 1.57, 0.91], "O205": [-0.04, -1.96, -1.29], "O228": [1.93, -1.48, -0.31], "O196": [1.37, 2.04, -0.06], "O210": [1.36, 0.14, -2.2], "O98": [-0.87, 1.57, -1.96], "O212": [2.31, 0.09, 1.7], "O244": [-0.37, 0.24, 2.99], "O215": [-1.74, -0.56, -2.89], "Al165": [1.36, -0.31, 3.16], "Al171": [2.52, -0.6, -3.22], "Al178": [-1.46, -4.49, -3.69], "Al153": [-5.15, 0.68, -3.39], "O92": [-0.02, -2.79, 5.68], "Al143": [-1.88, -2.06, 5.7], "Al185": [-2.19, -4.7, 4.31], "In14": [-0.34, 4.14, -5.35], "Al169": [4.39, 2.52, -4.79], "Al149": [3.87, -0.34, -5.82], "O105": [4.91, 0.88, -5.16], "O136": [-2.43, -3.79, 5.77], "O264": [-1.08, -4.94, -5.31], "O130": [3.3, -0.16, -7.44], "O114": [0.08, 4.96, 6.5], "O138": [-1.19, 3.92, -7.17], "O193": [-2.22, -3.44, -7.33], "Zn46": [-0.08, -4.22, 7.34], "O246": [-4.95, -0.54, -7.13], "Zn55": [-3.87, -4.27, 7.0], "Zn44": [-1.86, -5.3, -7.55], "In40": [4.91, 0.72, -8.46], "O65": [-1.56, -4.41, 8.63], "O103": [-4.29, 1.74, -8.92], "O74": [-3.77, 4.88, -7.96], "O77": [1.34, -5.05, 8.76], "O90": [4.03, 2.38, -9.42], "O78": [5.26, -0.94, -9.64], "O104": [-1.47, -5.45, -9.65]}}, "change of HSE06's formation energy in a cell of twice the area, eV": -0.19}, {"charge": "+4", "formation_energy_eV": {"HSE06": 0.51, "HISS": -1.4, "r²SCAN": 4.27}, "in_HSE06": {"net_spin_moment_mu_B": 1, "atoms": [{"atom": "N271", "bonds_angstrom": {"O205": 1.352, "O71": 1.367}, "bond_angles_degrees": [100.9], "iao_charge": 0.16}, {"atom": "In40", "bonds_angstrom": {"O78": 2.083, "O130": 2.094, "O246": 2.131, "O90": 2.135, "O103": 2.141}, "iao_charge": 1.27, "iao_charge_in_the_clean_stack": 1.28}, {"atom": "O105", "bonds_angstrom": {"Al149": 1.738, "Al169": 1.749, "Al153": 2.001}, "bond_angles_degrees": [92.9, 121.6, 121.8], "iao_charge": -0.91, "iao_charge_in_the_clean_stack": -0.91}, {"atom": "Zn44", "bonds_angstrom": {"O193": 1.878, "O138": 1.894, "O74": 2.125, "O104": 2.192}, "bond_angles_degrees": [87.2, 88.4, 92.8, 102.0, 106.8, 159.1], "iao_charge": 1.52, "iao_charge_in_the_clean_stack": 1.52}, {"atom": "O264", "bonds_angstrom": {"Al178": 1.725, "In14": 2.084}, "bond_angles_degrees": [111.6], "iao_charge": -0.93, "iao_charge_in_the_clean_stack": -1.0}, {"atom": "Zn46", "bonds_angstrom": {"O65": 1.969, "O114": 2.03, "O77": 2.159, "O92": 2.206}, "bond_angles_degrees": [83.1, 91.8, 103.2, 104.9, 124.6, 138.1], "iao_charge": 1.54, "iao_charge_in_the_clean_stack": 1.54}, {"atom": "O136", "bonds_angstrom": {"Al185": 1.741, "Al143": 1.814, "Zn55": 1.95}, "bond_angles_degrees": [115.6, 119.2, 119.7], "iao_charge": -1.01, "iao_charge_in_the_clean_stack": -1.05}, {"atom": "O71", "bonds_angstrom": {"N271": 1.367, "Al154": 1.942, "Al161": 1.956}, "bond_angles_degrees": [92.4, 112.2, 144.7], "iao_charge": -0.47, "iao_charge_in_the_clean_stack": -0.89}], "new_bonds_angstrom": {"Zn44–O104": 2.19, "Zn46–O77": 2.16, "O71–Al154": 1.94, "O71–N271": 1.37, "O73–Al151": 1.93, "O105–Al153": 2.0, "O134–Al171": 1.95, "O139–Al141": 1.95, "Al161–O219": 2.01, "O205–N271": 1.35}, "broken_bonds_angstrom": {"In40–O105": 3.22, "Zn44–O264": 2.49, "Zn46–O136": 2.92, "O71–Al145": 3.57, "O71–Al159": 3.67, "O124–Al155": 2.42, "O134–Al179": 2.87, "Al141–O219": 4.16, "Al150–O219": 4.1, "Al151–O233": 2.56, "Al171–O205": 3.17, "Al176–O228": 2.47, "Al187–O249": 2.92}, "largest_move_of_a_host_atom_angstrom": {"within 5 Å": 2.22, "beyond": 0.98}, "hirshfeld_spins": {"N271": 0.61, "O205": 0.13, "O71": 0.11}, "hyperfine_couplings_MHz": [{"atom": "N271", "isotope": "N-14", "isotropic": 42.4, "principal_values": [-3.8, -0.8, 131.9]}, {"atom": "O205", "isotope": "O-17", "isotropic": -12.5, "principal_values": [-58.0, 9.4, 11.2]}, {"atom": "O71", "isotope": "O-17", "isotropic": -13.8, "principal_values": [-51.5, 3.7, 6.3]}, {"atom": "O228", "isotope": "O-17", "isotropic": -12.4, "principal_values": [-24.6, -6.3, -6.2]}], "localised_orbitals": [{"eV": -1.2, "spin": "up", "filling": 1.0, "share_on_the_near_atoms": 0.59, "largest_shares": {"N271": 0.29, "O205": 0.1, "O71": 0.09, "O228": 0.06}}, {"eV": 2.65, "spin": "down", "filling": 0.0, "share_on_the_near_atoms": 0.96, "largest_shares": {"N271": 0.58, "O205": 0.12, "O71": 0.11}}], "included_correction_for_periodic_images_eV": 1.82, "near_atoms_angstrom": {"O71": [-0.46, -0.21, -0.02], "N271": [0.22, -1.4, -0.02], "Al154": [-0.44, -0.1, -1.96], "Al156": [2.19, 0.27, -0.03], "Al161": [-1.57, 0.01, 1.58], "Al174": [-0.31, 2.19, -0.3], "O205": [-0.05, -1.84, -1.27], "O196": [1.39, 1.88, -0.13], "O217": [-1.46, 1.72, 0.97], "O98": [-0.94, 1.66, -1.99], "O210": [1.19, 0.29, -2.51], "O212": [2.32, 0.0, 1.69], "O228": [2.56, -1.2, -0.95], "O244": [-0.4, 0.26, 2.95], "Al165": [1.33, -0.32, 3.14], "O215": [-1.82, -0.51, -2.92], "Al171": [2.54, -0.87, -2.84], "Al178": [-1.4, -4.52, -3.65], "Al153": [-5.18, 0.66, -3.41], "O92": [-0.02, -2.77, 5.68], "Al143": [-1.9, -2.04, 5.71], "Al185": [-2.2, -4.68, 4.31], "In14": [-0.35, 4.06, -5.37], "Al149": [3.71, -0.39, -5.67], "Al169": [4.29, 2.46, -4.76], "O105": [4.82, 0.83, -5.13], "O264": [-0.98, -4.96, -5.26], "O136": [-2.45, -3.76, 5.77], "O130": [3.3, -0.19, -7.35], "O114": [0.08, 4.97, 6.5], "O138": [-1.31, 3.95, -7.17], "O193": [-2.2, -3.45, -7.31], "Zn46": [-0.05, -4.2, 7.37], "O246": [-4.83, -0.54, -7.16], "Zn55": [-3.89, -4.26, 6.99], "Zn44": [-1.94, -5.3, -7.53], "In40": [4.91, 0.7, -8.35], "O65": [-1.54, -4.41, 8.63], "O103": [-4.29, 1.7, -8.94], "O74": [-3.84, 4.86, -7.99], "O77": [1.35, -5.06, 8.77], "O90": [4.03, 2.36, -9.37], "O78": [5.24, -0.93, -9.61], "O104": [-1.47, -5.45, -9.66]}}, "change of HSE06's formation energy in a cell of twice the area, eV": -0.28, "higher_forms_without_the_electronic_search": {"r²SCAN": [{"eV_higher": 0.09, "net_spin_moment_mu_B": 1, "new_bonds_angstrom": {"Zn44–O104": 2.2, "Zn46–O77": 2.15, "O71–Al154": 1.95, "O71–N271": 1.39, "O73–Al151": 1.91, "O134–Al171": 1.94, "O139–Al141": 1.96, "Al161–O219": 2.0, "O205–N271": 1.37}, "broken_bonds_angstrom": {"Zn44–O264": 2.44, "Zn46–O136": 2.95, "O71–Al145": 3.6, "O71–Al159": 3.67, "O124–Al155": 2.56, "O134–Al179": 2.83, "Al141–O219": 4.18, "Al150–O219": 4.11, "Al151–O233": 2.58, "Al171–O205": 3.21, "Al176–O228": 2.44, "Al187–O249": 2.92}}]}}, {"charge": "+3", "formation_energy_eV": {"HSE06": 1.27, "HISS": -0.12, "r²SCAN": 4.16}, "in_HSE06": {"net_spin_moment_mu_B": 0, "atoms": [{"atom": "N271", "bonds_angstrom": {"O71": 1.448, "O205": 1.449, "Al156": 1.977}, "bond_angles_degrees": [97.2, 106.5, 117.5], "iao_charge": -0.18}, {"atom": "In40", "bonds_angstrom": {"O78": 2.09, "O130": 2.091, "O246": 2.125, "O90": 2.141, "O103": 2.143}, "iao_charge": 1.27, "iao_charge_in_the_clean_stack": 1.28}, {"atom": "O105", "bonds_angstrom": {"Al149": 1.734, "Al169": 1.746, "Al153": 2.038}, "bond_angles_degrees": [92.5, 120.4, 121.8], "iao_charge": -0.92, "iao_charge_in_the_clean_stack": -0.91}, {"atom": "Zn44", "bonds_angstrom": {"O193": 1.865, "O138": 1.878, "O74": 2.118, "O104": 2.153}, "bond_angles_degrees": [88.7, 88.8, 95.6, 104.6, 108.8, 153.3], "iao_charge": 1.51, "iao_charge_in_the_clean_stack": 1.52}, {"atom": "O264", "bonds_angstrom": {"Al178": 1.742, "In14": 2.094, "Ga11": 2.277}, "bond_angles_degrees": [85.2, 111.3, 159.9], "iao_charge": -0.91, "iao_charge_in_the_clean_stack": -1.0}, {"atom": "Zn46", "bonds_angstrom": {"O65": 1.966, "O114": 2.011, "O92": 2.175, "O77": 2.217}, "bond_angles_degrees": [82.1, 90.3, 104.4, 108.1, 126.5, 135.0], "iao_charge": 1.54, "iao_charge_in_the_clean_stack": 1.54}, {"atom": "O136", "bonds_angstrom": {"Al185": 1.747, "Al143": 1.826, "Zn55": 1.954}, "bond_angles_degrees": [115.3, 118.4, 119.5], "iao_charge": -1.02, "iao_charge_in_the_clean_stack": -1.05}, {"atom": "O71", "bonds_angstrom": {"N271": 1.448, "Al161": 1.861, "Al154": 1.875, "Al174": 2.127}, "bond_angles_degrees": [84.4, 87.8, 97.5, 108.6, 121.1, 160.2], "iao_charge": -0.54, "iao_charge_in_the_clean_stack": -0.89}], "new_bonds_angstrom": {"Ga11–O264": 2.28, "Zn44–O104": 2.15, "Zn46–O77": 2.22, "O71–Al154": 1.88, "O71–Al174": 2.13, "O71–N271": 1.45, "O73–Al151": 1.96, "O105–Al153": 2.04, "O134–Al171": 1.97, "O139–Al141": 1.97, "Al156–N271": 1.98, "Al161–O219": 2.0, "O205–N271": 1.45}, "broken_bonds_angstrom": {"In40–O105": 3.18, "Zn44–O264": 2.71, "Zn46–O136": 2.79, "O71–Al145": 3.57, "O71–Al159": 3.82, "O134–Al179": 2.88, "Al141–O219": 4.16, "Al150–O219": 4.13, "Al151–O233": 2.52, "Al171–O205": 3.07, "Al187–O249": 2.85}, "largest_move_of_a_host_atom_angstrom": {"within 5 Å": 2.26, "beyond": 0.96}, "localised_orbitals": [{"eV": -0.04, "spin": "both", "filling": 1.0, "share_on_the_near_atoms": 0.96, "largest_shares": {"N271": 0.58, "O205": 0.13, "O71": 0.1}}], "included_correction_for_periodic_images_eV": 1.01, "near_atoms_angstrom": {"O71": [-0.7, 0.01, -0.1], "N271": [0.41, -0.92, -0.01], "Al154": [-0.41, -0.12, -1.95], "Al156": [2.05, 0.18, -0.06], "O205": [0.09, -1.7, -1.18], "Al174": [-0.38, 2.1, -0.27], "Al161": [-1.59, 0.03, 1.53], "O196": [1.34, 1.88, -0.08], "O217": [-1.51, 1.81, 1.07], "O210": [1.23, 0.28, -2.51], "O98": [-0.92, 1.69, -2.07], "O212": [2.37, -0.01, 1.68], "O244": [-0.41, 0.25, 2.93], "O228": [2.74, -1.24, -0.98], "Al165": [1.32, -0.32, 3.1], "O215": [-1.77, -0.52, -2.94], "Al171": [2.55, -0.91, -2.84], "Al178": [-1.34, -4.48, -3.55], "Al153": [-5.18, 0.65, -3.39], "O92": [-0.03, -2.76, 5.69], "Al143": [-1.89, -2.0, 5.7], "Ga11": [-1.63, -2.81, -5.71], "Al185": [-2.17, -4.67, 4.32], "In14": [-0.35, 4.1, -5.34], "Al149": [3.72, -0.41, -5.67], "Al169": [4.29, 2.44, -4.78], "O105": [4.83, 0.83, -5.16], "O264": [-0.83, -4.87, -5.17], "O136": [-2.41, -3.75, 5.79], "O130": [3.31, -0.21, -7.35], "O114": [0.06, 4.95, 6.5], "O138": [-1.35, 3.98, -7.12], "O193": [-2.17, -3.48, -7.3], "Zn46": [-0.12, -4.22, 7.31], "O246": [-4.79, -0.52, -7.17], "Zn55": [-3.86, -4.26, 6.99], "Zn44": [-1.96, -5.31, -7.59], "In40": [4.92, 0.7, -8.34], "O65": [-1.56, -4.4, 8.63], "O103": [-4.29, 1.7, -8.94], "O74": [-3.85, 4.84, -8.01], "O77": [1.34, -5.04, 8.76], "O90": [4.03, 2.34, -9.38], "O78": [5.24, -0.93, -9.61], "O104": [-1.47, -5.48, -9.68]}}, "change of HSE06's formation energy in a cell of twice the area, eV": -0.2, "higher_forms_without_the_electronic_search": {"r²SCAN": [{"eV_higher": 0.07, "net_spin_moment_mu_B": 0, "new_bonds_angstrom": {"Zn44–O104": 2.17, "Zn46–O77": 2.22, "O71–Al154": 1.88, "O71–Al174": 2.13, "O71–N271": 1.48, "O73–Al151": 1.97, "O105–Al153": 2.04, "O134–Al171": 1.98, "O139–Al141": 1.98, "Al156–N271": 1.98, "Al161–O219": 2.0, "O205–N271": 1.48}, "broken_bonds_angstrom": {"In40–O105": 3.16, "Zn44–O264": 2.63, "Zn46–O136": 2.8, "O71–Al145": 3.56, "O71–Al159": 3.83, "O134–Al179": 2.87, "Al141–O219": 4.16, "Al150–O219": 4.13, "Al151–O233": 2.51, "Al171–O205": 3.06, "Al187–O249": 2.84}}]}}, {"charge": "+1", "formation_energy_eV": {"HSE06": 3.74, "HISS": 3.4, "r²SCAN": 4.71}, "in_HSE06": {"net_spin_moment_mu_B": 0, "atoms": [{"atom": "N271", "bonds_angstrom": {"O205": 1.537, "Al154": 1.872, "Al156": 1.977, "Al161": 2.007}, "bond_angles_degrees": [62.8, 101.8, 111.6, 117.0, 123.2, 124.3], "iao_charge": -0.64}, {"atom": "Al151", "bonds_angstrom": {"O236": 1.778, "O217": 1.85, "O139": 1.896, "O125": 1.898, "O73": 1.92}, "iao_charge": 1.31, "iao_charge_in_the_clean_stack": 1.32}, {"atom": "O233", "bonds_angstrom": {"Al147": 1.779, "Al141": 1.853, "Al150": 1.861}, "bond_angles_degrees": [99.6, 111.0, 132.7], "iao_charge": -0.89, "iao_charge_in_the_clean_stack": -0.84}, {"atom": "Al171", "bonds_angstrom": {"O229": 1.745, "O210": 1.762, "O228": 1.779, "O82": 1.791}, "bond_angles_degrees": [94.8, 97.9, 103.5, 107.1, 116.4, 134.6], "iao_charge": 1.32, "iao_charge_in_the_clean_stack": 1.28}, {"atom": "O205", "bonds_angstrom": {"N271": 1.537, "Al183": 1.793, "Al154": 1.799}, "bond_angles_degrees": [67.7, 142.9, 146.0], "iao_charge": -0.59, "iao_charge_in_the_clean_stack": -0.91}, {"atom": "Al176", "bonds_angstrom": {"O239": 1.78, "O202": 1.792, "O221": 1.797, "O223": 1.855, "O82": 2.285}, "iao_charge": 1.34, "iao_charge_in_the_clean_stack": 1.31}, {"atom": "O228", "bonds_angstrom": {"Al171": 1.779, "Al188": 1.791, "Al156": 1.838}, "bond_angles_degrees": [109.2, 114.3, 135.1], "iao_charge": -0.89, "iao_charge_in_the_clean_stack": -0.86}], "new_bonds_angstrom": {"O73–Al151": 1.92, "O139–Al141": 2.13, "Al154–N271": 1.87, "Al156–N271": 1.98, "Al161–N271": 2.01, "O205–N271": 1.54}, "broken_bonds_angstrom": {"Al151–O233": 2.71, "Al171–O205": 3.2, "Al176–O228": 2.51}, "largest_move_of_a_host_atom_angstrom": {"within 5 Å": 1.26, "beyond": 0.62}, "localised_orbitals": [{"eV": -0.45, "spin": "both", "filling": 1.0, "share_on_the_near_atoms": 0.65, "largest_shares": {"N271": 0.28, "O205": 0.18}}], "included_correction_for_periodic_images_eV": 0.11, "near_atoms_angstrom": {"N271": [0.05, -0.34, -0.1], "O205": [-0.1, -1.55, -1.03], "Al161": [-1.32, -0.14, 1.36], "Al154": [-0.32, 0.01, -1.9], "Al156": [1.93, 0.24, 0.05], "O217": [-1.43, 1.63, 0.9], "Al174": [-0.31, 2.33, -0.28], "O196": [1.38, 2.01, 0.01], "O71": [-1.74, -1.88, 1.16], "O98": [-0.83, 1.8, -2.0], "O244": [-0.34, 0.19, 2.89], "O212": [2.37, -0.06, 1.73], "O228": [2.53, -1.24, -0.86], "O210": [1.3, 0.31, -2.65], "Al165": [1.28, -0.57, 3.04], "O215": [-1.75, -0.4, -2.86], "Al183": [0.27, -3.29, -1.28], "O239": [3.53, 1.0, -0.5], "Al171": [2.61, -0.86, -2.6], "Al151": [-2.52, 2.81, 1.81], "Al188": [3.33, -2.77, -0.4], "O125": [-3.93, 2.09, 0.76], "O236": [-1.3, 4.09, 1.98], "O73": [-2.41, 2.12, 3.6], "Al176": [4.82, -0.21, -0.72], "O229": [2.89, -2.42, -3.34], "O202": [-4.86, 0.75, -1.44], "O82": [4.25, -0.24, -2.93], "O221": [4.91, -1.99, -1.01], "O223": [5.38, -0.3, 1.05], "Al150": [-1.24, 5.33, 0.4], "O233": [-3.02, 4.87, 0.12], "O139": [-3.91, 3.83, 2.6], "Al147": [-3.41, 4.87, -1.62], "Al141": [-3.79, -5.3, 1.58]}}, "change of HSE06's formation energy in a cell of twice the area, eV": -0.03, "higher_forms_without_the_electronic_search": {"HSE06": [{"eV_higher": 0.13, "net_spin_moment_mu_B": 0, "new_bonds_angstrom": {"Al154–N271": 1.93, "Al156–N271": 1.93, "Al161–N271": 2.04, "O196–N271": 1.59}, "broken_bonds_angstrom": {"Al184–O200": 2.58, "Al189–O196": 2.93}}], "r²SCAN": [{"eV_higher": 0.12, "net_spin_moment_mu_B": 0, "new_bonds_angstrom": {"Al154–N271": 1.94, "Al156–N271": 1.93, "Al161–N271": 2.04, "O196–N271": 1.64}, "broken_bonds_angstrom": {"Al184–O200": 2.59, "Al189–O196": 2.89}}, {"eV_higher": 0.79, "net_spin_moment_mu_B": 0, "new_bonds_angstrom": {"Al154–N271": 1.89, "Al156–N271": 2.07, "Al161–N271": 1.97, "O217–N271": 1.64}, "broken_bonds_angstrom": {"Al150–O236": 2.48, "Al151–O217": 2.89, "Al187–O249": 2.61}}]}}, {"charge": "0", "formation_energy_eV": {"HSE06": 5.18, "HISS": 5.27, "r²SCAN": 5.11}, "in_HSE06": {"net_spin_moment_mu_B": 1, "atoms": [{"atom": "N271", "bonds_angstrom": {"Al154": 1.872, "Al156": 1.956, "Al161": 1.962}, "bond_angles_degrees": [99.8, 128.1, 131.1], "iao_charge": -0.77}], "new_bonds_angstrom": {"Al154–N271": 1.87, "Al156–N271": 1.96, "Al161–N271": 1.96}, "largest_move_of_a_host_atom_angstrom": {"within 5 Å": 0.12, "beyond": 0.12}, "hirshfeld_spins": {"N271": 0.71}, "hyperfine_couplings_MHz": [{"atom": "N271", "isotope": "N-14", "isotropic": 24.5, "principal_values": [-13.7, -13.3, 100.5]}, {"atom": "O196", "isotope": "O-17", "isotropic": -20.5, "principal_values": [-44.4, -8.7, -8.3]}, {"atom": "Al154", "isotope": "Al-27", "isotropic": -35.1, "principal_values": [-36.8, -35.5, -33.1]}, {"atom": "O71", "isotope": "O-17", "isotropic": -13.6, "principal_values": [-24.9, -8.0, -8.0]}], "localised_orbitals": [{"eV": 3.23, "spin": "down", "filling": 0.0, "share_on_the_near_atoms": 0.96, "largest_shares": {"N271": 0.67}}], "included_correction_for_periodic_images_eV": 0.0, "near_atoms_angstrom": {"N271": [0.0, 0.0, 0.0], "Al154": [-0.23, -0.12, -1.85], "Al156": [1.91, 0.4, 0.07], "Al161": [-1.38, 0.06, 1.39], "Al174": [-0.34, 2.35, -0.27], "O196": [1.34, 2.17, 0.1], "O217": [-1.58, 1.83, 0.9], "O71": [-1.65, -1.76, 1.07], "O205": [0.54, -1.71, -2.11], "O98": [-0.88, 1.85, -1.97], "O210": [1.38, 0.55, -2.48], "O212": [2.36, 0.03, 1.74], "O244": [-0.36, 0.28, 2.93], "O228": [2.7, -1.11, -0.75], "O215": [-1.76, -0.39, -2.75], "Al165": [1.28, -0.48, 3.05], "Al171": [2.27, -1.02, -2.53]}}, "change of HSE06's formation energy in a cell of twice the area, eV": 0.0, "higher_forms_without_the_electronic_search": {"r²SCAN": [{"eV_higher": 0.48, "net_spin_moment_mu_B": 1, "new_bonds_angstrom": {"Al154–N271": 1.88, "Al156–N271": 1.93, "Al161–N271": 1.93, "Al170–O222": 2.23, "Al174–O236": 1.92}, "broken_bonds_angstrom": {"O98–Al174": 2.85, "Al150–O236": 2.45, "Al165–O222": 2.7}}]}}, {"charge": "−1", "formation_energy_eV": {"HSE06": 7.24, "HISS": 7.92, "r²SCAN": 6.37}, "in_HSE06": {"net_spin_moment_mu_B": 0, "atoms": [{"atom": "N271", "bonds_angstrom": {"Al154": 1.801, "Al161": 1.884, "Al156": 1.898, "Al174": 1.988}, "bond_angles_degrees": [89.5, 91.3, 94.9, 103.2, 127.1, 129.4], "iao_charge": -1.16}, {"atom": "O97", "bonds_angstrom": {"Al165": 1.796, "Al170": 1.822, "In9": 2.175}, "bond_angles_degrees": [104.1, 115.1, 131.9], "iao_charge": -0.88, "iao_charge_in_the_clean_stack": -0.86}, {"atom": "Al187", "bonds_angstrom": {"O99": 1.759, "O92": 1.77, "O251": 1.809, "O249": 1.902}, "bond_angles_degrees": [89.3, 94.8, 105.8, 115.2, 117.4, 123.4], "iao_charge": 1.33, "iao_charge_in_the_clean_stack": 1.33}, {"atom": "Al165", "bonds_angstrom": {"O212": 1.766, "O97": 1.796, "O244": 1.796, "O251": 1.852}, "bond_angles_degrees": [89.8, 100.0, 108.1, 115.0, 119.4, 122.6], "iao_charge": 1.37, "iao_charge_in_the_clean_stack": 1.35}, {"atom": "O222", "bonds_angstrom": {"Al177": 1.706, "Al162": 1.76}, "bond_angles_degrees": [127.9], "iao_charge": -0.92, "iao_charge_in_the_clean_stack": -0.91}], "new_bonds_angstrom": {"Al154–N271": 1.8, "Al156–N271": 1.9, "Al161–N271": 1.88, "Al174–N271": 1.99}, "broken_bonds_angstrom": {"O97–Al187": 2.48, "Al165–O222": 2.74}, "largest_move_of_a_host_atom_angstrom": {"within 5 Å": 0.25, "beyond": 0.43}, "localised_orbitals": [{"eV": 0.32, "spin": "both", "filling": 1.0, "share_on_the_near_atoms": 0.75, "largest_shares": {"N271": 0.36, "O196": 0.12, "O217": 0.07, "O207": 0.06}}, {"eV": 1.12, "spin": "both", "filling": 1.0, "share_on_the_near_atoms": 0.93, "largest_shares": {"N271": 0.57, "O196": 0.11}}], "included_correction_for_periodic_images_eV": 0.14, "near_atoms_angstrom": {"N271": [-0.03, 0.19, -0.03], "Al154": [-0.24, -0.17, -1.79], "Al161": [-1.34, 0.08, 1.31], "Al156": [1.84, 0.49, 0.13], "Al174": [-0.31, 2.14, -0.22], "O71": [-1.7, -1.75, 1.04], "O217": [-1.63, 1.86, 0.99], "O196": [1.4, 2.31, 0.18], "O205": [0.54, -1.74, -2.12], "O98": [-0.91, 1.86, -2.01], "O210": [1.35, 0.53, -2.51], "O212": [2.3, 0.09, 1.82], "O244": [-0.37, 0.2, 2.91], "O228": [2.7, -1.09, -0.72], "Al165": [1.2, -0.68, 2.96], "O215": [-1.75, -0.42, -2.75], "Al171": [2.25, -1.02, -2.49], "O251": [0.59, -2.42, 2.75], "Al162": [3.64, 1.18, 2.63], "O222": [2.61, 1.4, 4.04], "O97": [1.78, -1.09, 4.61], "Al187": [0.83, -3.35, 4.28], "Al177": [1.77, 2.81, 4.52], "O249": [-0.48, -4.6, 3.7], "Al170": [3.49, -0.56, 4.98], "O92": [-0.08, -2.83, 5.71], "In9": [0.8, -1.08, 6.55], "O99": [2.27, -4.3, 4.62]}}, "change of HSE06's formation energy in a cell of twice the area, eV": 0.0, "higher_forms_without_the_electronic_search": {"r²SCAN": [{"eV_higher": 0.45, "net_spin_moment_mu_B": 0, "new_bonds_angstrom": {"In27–O252": 2.22, "O134–Al171": 2.1, "Al154–N271": 1.86, "Al156–O210": 2.11, "Al156–N271": 2.02, "Al161–N271": 2.03, "Al165–N271": 1.99, "Al170–O222": 1.86, "Al174–N271": 2.31}, "broken_bonds_angstrom": {"O97–Al165": 3.24, "O124–Al155": 2.55, "Al165–O222": 3.45, "Al170–O252": 2.81, "Al187–O249": 2.73}}]}}], "to_add_to_HSE06's_formation_energies_eV": {"with O from amorphous Al₂O₃ that is in equilibrium with the element Al": -5.0}, "charges_tried_and_not_held": {"HSE06": {"+2": "the charge or a change of bonds went elsewhere in the stack"}, "r²SCAN": {"+2": "a hole lay in the stack's own filled states, wholly or in part"}}, "agreement_of_the_functionals": {"formation_energies_of_one_sign": "4 of 6"}, "run_times": ["r²SCAN relaxation in our DFT code, 18 runs (270 atoms): 64 to 627 s each on 16 vCPUs (AMD EPYC, Intel Xeon).", "search of the defect's forms with the learned potential PET-MAD, 2 runs (270 atoms): 152 to 193 s each on 16 vCPUs (Intel Xeon).", "r²SCAN single point with a search for lower states in our DFT code, 5 runs (270 atoms): 129 to 405 s each on 16 vCPUs (AMD EPYC, Intel Xeon).", "r²SCAN rough single points on the proposed forms in our DFT code, 3 runs (270 atoms): 54 to 150 s each on 16 vCPUs (AMD EPYC, Intel Xeon).", "relaxations with a learned potential, and not DFT, 6 runs (270 atoms): 7 to 11 s each on one shared H100.", "HSE06 relaxation in our DFT code, 2 runs (270 to 540 atoms): 25 to 32 s each on one H200.", "HSE06 single point with a search for lower states in our DFT code, 4 runs (270 atoms): 598 to 1,452 s each on 32 vCPUs (AMD EPYC, AMD EPYC 9755).", "HSE06 relaxation in our DFT code, 3 runs (270 atoms): 410 to 764 s each on 16 vCPUs (AMD EPYC, Intel Xeon).", "HSE06 relaxation in our DFT code, 2 runs (270 atoms): 356 to 4,400 s each on 32 vCPUs (AMD EPYC, AMD EPYC 9755).", "r²SCAN relaxation in our DFT code, 10 runs (270 atoms): 17 to 49 s each on one H100.", "r²SCAN single point with a search for lower states in our DFT code, 3 runs (270 atoms): 13 to 23 s each on one H100.", "HSE06 relaxation in our DFT code, 9 runs (270 to 540 atoms): 21 to 126 s each on one H100.", "HSE06 single point with a search for lower states in our DFT code, 5 runs (270 atoms): 39 to 167 s each on one H100.", "HISS single point with a search for lower states in our DFT code, 3 runs (270 atoms): 55 to 59 s each on one H100.", "HISS single point with a search for lower states in our DFT code, 4 runs (270 atoms): 909 to 1,604 s each on 32 vCPUs (AMD EPYC, Intel Xeon).", "TASK single point with a search for lower states in our DFT code, 3 runs (270 atoms): 14 to 20 s each on one H100.", "TASK single point with a search for lower states in our DFT code, 4 runs (270 atoms): 136 to 617 s each on 16 vCPUs (AMD EPYC, Intel Xeon, Intel Xeon 6975P-C, Intel Xeon Platinum 8259CL)."]}